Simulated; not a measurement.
{"formula": "Ag2Zn3", "space_group": "I4/mmm", "property": "Bader charges", "method": {"name": "r²SCAN, with Bader's analysis of the density", "program": "our DFT code", "known_error": "In our tests on over 100 crystals, our DFT code's and VASP's mean charges of an element differed by 0.01 e in the median, and by about 0.3 e at most, in perchlorates, where our DFT code's match a calculation with all the electrons."}, "notes": ["Sites are numbered by element in the order of the structure's list, and are given only where an element's atoms differ by 0.05 e or more.", "A Bader charge is not an oxidation state: in a salt it's usually smaller, and in an alloy it also counts how the atoms share the space.", "Our own script averages the atoms' charges, and gives any maximum of the density on a bond between two like atoms of a non-metal or metalloid to those atoms.", "Electrons between the atoms, as in an electride, count as an atom's unless the density has a maximum there."], "values": {"mean_charges_e": {"Ag": -0.26, "Zn": 0.17}, "charges_of_unlike_sites_e": {"Zn1": 0.29, "Zn2": 0.12}, "mean_basin_volumes_Å3": {"Ag": 17.6, "Zn": 13.7}}, "structure": {"cell": {"a": 2.942, "c": 17.611}, "sites": [["Ag", "4e", 0, 0, 0.3983], ["Zn", "2a", 0, 0, 0], ["Zn", "4e", 0, 0, 0.2043]], "relaxed_in": "r²SCAN", "starting_structure": "a calculated one from the Alexandria database"}, "ground_state": {"method": "r²SCAN", "program": "our DFT code", "energy_above_hull_meV_per_atom": 26, "magnetic_order": "none"}, "run_times": {"this_property": ["Our DFT code, r²SCAN single point with Bader charges (5 atoms, 1,152 k-points): 20 s on 4 vCPUs (Intel Xeon)."]}}